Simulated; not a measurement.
{"formula": "SrSn2F6", "space_group": "C2/c", "property": "effective masses", "method": {"name": "r²SCAN without spin–orbit coupling or phonons, as the bare bands' conductivity masses, averaged over each edge's carriers at 300 K", "program": "The DFT code and BoltzTraP2 26.3.1", "known_error": "In our tests against HSE06 with spin–orbit coupling, r²SCAN's mean masses were 8% off for the electrons of 12 semiconductors and 13% off for the holes of nine, which were mostly too light."}, "notes": ["A carrier's mass is the harmonic mean over directions.", "The distance to the next band is the least at one k-point, among the states within 0.1 eV of the edge.", "Coordinates of k are in the reciprocal axes of the conventional cell.", "The remaining notes are on the crystal's structure and ground state.", "The gap of a halide in r²SCAN is typically 25 to 35% too narrow, by our tests."], "caution": "The crystal's structure or ground state is in some doubt; see the notes after the results.", "values": {"electron_mass_mₑ": 1.1, "electron_masses_by_direction_mₑ": {"at 13° from c": 0.71, "along b": 1.4, "at 13° from the normal to the bc plane": 1.9}, "electron_density_of_states_mass_mₑ": 1.9, "effective_density_of_conduction_states_at_300_K_per_cm3": 6.5e+19, "conduction_bottom_at": "near k = (0.36, 0, 0.36)", "distance_to_the_next_conduction_band_eV": 0.37, "hole_mass_mₑ": 2.6, "hole_masses_by_direction_mₑ": {"along b": 1.7, "at 21° from the normal to the ab plane": 2.5, "at 4° from [10−1]": 6.0}, "hole_density_of_states_mass_mₑ": 4.5, "effective_density_of_valence_states_at_300_K_per_cm3": 2.4e+20, "valence_top_at": "near k = (0.27, 0, 0.17)", "distance_to_the_next_valence_band_eV": 0.17}, "structure": {"cell": {"a": 9.758, "b": 11.826, "c": 5.531, "beta": 106.26}, "sites": [["Sr", "4e", 0, 0.131, 0.25], ["Sn", "8f", 0.1793, 0.3903, 0.074], ["F", "8f", 0.1343, 0.1992, 0.9556], ["F", "8f", 0.142, 0.3145, 0.3831], ["F", "8f", 0.1463, 0.0321, 0.6404]], "relaxed_in": "r²SCAN", "starting_structure": "a calculated one from the Alexandria database"}, "ground_state": {"method": "r²SCAN", "program": "dft", "energy_above_hull_meV_per_atom": 38, "magnetic_order": "none"}, "notes_on_the_results": {"notes": ["The remaining notes are on the crystal's structure and ground state.", "The crystal lies 38 meV per atom above another structure of this formula, one built by analogy in space group P-1."]}, "run_times": {"this_property": ["r²SCAN single point with band energies, 5 runs (18 atoms, 36 k-points): from 10 s (bands at 63 k-points) to 23 s (bands at 320 k-points) on 16 vCPUs (AMD EPYC), summing to 75 s.", "r²SCAN single point with band energies, 2 runs (18 atoms, 36 k-points): 10 s (bands at 2 k-points) and 18 s (bands at 25 k-points) on 4 vCPUs (AMD EPYC).", "BoltzTraP2, band interpolation and Boltzmann transport (18 atoms, 5 bands, 587 irreducible k-points): 25 s on 4 vCPUs (AMD EPYC).", "Together these used 24 vCPU-minutes."]}}